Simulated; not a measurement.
{"formula": "PtSb2", "space_group": "Pa-3", "property": "the electronic and static permittivities, Born charges and optical vibrations at Γ", "method": {"name": "the dielectric response, starting from the crystal as relaxed in HSEsol", "program": "our DFT code", "as_run": ["Our DFT code calculated the response to a field and the vibrations at Γ by perturbation theory in HSEsol, for the relaxed crystal. The force constants come from a coarser k-mesh than usual, on which soft polar vibrations come out too soft."], "in_general": "Perturbation theory gives the electronic permittivity and, except in most magnets, the Born charges. Where it can't take the ground state's functional, another stands in. Harmonic vibrations give the ions' part. Against measurements, r²SCAN's electronic permittivity was typically 5% off (HSE06's 2%), at worst 31% high or 66% low, and the top frequency 3%. Across 120 crystals, r²SCAN's static permittivity was typically 4% off below 20, and 21% above. Our DFT code gives the electrons' response and force constants. A repeat uses VASP. Our own scripts take slopes where runs give only forces or Berry phases, impose symmetry and sum rules, find the modes, and apply Gonze and Lee's formulas."}, "caution": "Some of these results are doubtful; see the notes after them.", "values": {"electronic_permittivity": null, "static_permittivity": null, "refractive_index": null, "birefringence": null, "lowest_optical_vibration_at_Γ_in_cm⁻¹": null, "highest_vibration_at_Γ_without_the_longitudinal_shift_in_cm⁻¹": null, "highest_vibration_at_Γ_with_the_longitudinal_shift_in_cm⁻¹": null}, "structure": {"cell": {"a": 6.414}, "sites": [["Pt", "4a", 0, 0, 0], ["Sb", "8c", 0.3753, 0.3753, 0.3753]], "relaxed_in": "HSEsol", "starting_structure": "a measured one from the Crystallography Open Database"}, "notes_on_the_results": {"notes": ["Our DFT code calculated the response to a field and the vibrations at Γ by perturbation theory in HSEsol, for the relaxed crystal. The force constants come from a coarser k-mesh than usual, on which soft polar vibrations come out too soft.", "This tool's values are printed only as calculated, and are too unsure to count as results. The response to a field didn't converge with the k-points of our usual mesh, and no finer one was run. Our DFT code puts the error of ε∞ at 11.", "Electronic permittivity ε∞, with the ions held: 27.19. Well below the gap and above the vibrations, the mean gives a refractive index of 5.215.", "Born charges in e, as means over directions: Pt −4.79 (principal values −5.99, −4.19 and −4.19), Sb +2.39.", "Static permittivity, with the ions free and the cell held: 33.2. Of the 5.97 that the ions add to the mean, 2.24 comes from the vibration at 202 cm⁻¹ (kinetic energy 59% Sb and 41% Pt), 1.54 from that at 144 cm⁻¹ (89% Pt and 11% Sb) and 0.86 from that at 83 cm⁻¹ (61% Sb and 39% Pt). The polar vibrations' mean frequency, weighted by what each adds and taken over inverse squares, is 139 cm⁻¹.", "Optical vibrations at Γ, without the longitudinal shift, in cm⁻¹: 80, 83* (×3), 96 (×2), 128* (×3), 141, 144* (×3), 151 (×2), 159 (×3), 190* (×3), 192 (×3), 197, 200 (×2), 202* (×3), 211 (×3). Those marked * are infrared-active. The lowest one's kinetic energy is 79% Sb and 21% Pt, and the highest one's 100% Sb. With the field that a long polar wave brings, the highest frequency in any direction is 212 cm⁻¹, and that vibration's kinetic energy is 53% Sb and 47% Pt."], "on_the_method": {"caveats": ["This tool's values are printed only as calculated, and are too unsure to count as results."]}}, "run_times": {"this_calculation": ["Our DFT code, HSEsol DFPT Γ-point phonons with their ground state (12 atoms, 3×3×3 k-mesh): 11 min on 16 vCPUs (Intel Xeon).", "Our DFT code, HSEsol single point (12 atoms, 32 k-points): 27 s on 16 vCPUs (Intel Xeon).", "Our DFT code, HSEsol DFPT permittivity and Born charges with their ground state (12 atoms, 32 k-points, 144-point k-mesh for the field's response in a reduced basis, 2×2×2 k-mesh for the exact exchange in that response): 11 min on 32 vCPUs (AMD EPYC).", "Together these used 8.9 vCPU-hours."]}}